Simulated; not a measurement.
{"formula": "AgAlTeS", "space_group": "Cc", "property": "Seebeck coefficient against doping and temperature", "of": {"carriers": "holes"}, "method": {"name": "Boltzmann equation at a constant relaxation time, on r²SCAN's bands with spin–orbit coupling and without rVV10", "program": "The DFT code and BoltzTraP2 26.3.1", "known_error": "In our only tests with gaps over 1 eV in r²SCAN, on three oxides and TiCoSb, whose gaps reach 2.2 eV, it fell short of all 14 measured coefficients, typically by a third."}, "notes": ["BoltzTraP2 interpolated the bands from 356 k-points that symmetry leaves distinct, and misses further points near the edges by about 1 meV.", "Each mass is that of one parabolic band with as many holes and the same conductivity or Seebeck coefficient.", "The values without an axis are for grains of all orientations side by side. In so low a symmetry the axes are the conductivity's principal ones, which are found anew at each doping and temperature.", "While one sign of carrier conducts, the coefficient depends on how the relaxation time changes with energy, and not on its length. The second set of values has scattering in proportion to the density of states, which in doped crystals missed measurements by more, nearly always falling short, and sometimes had the wrong sign.", "The highest power factor is sought among the dopings of 10¹⁷ to 10²¹ per cm³ that give the coefficient the carriers' own sign, and leave the Fermi level within 0.5 eV of the gap.", "Doping only moves the Fermi level in the static crystal's bands, which is crude at 10²¹ per cm³. Phonon drag and polarons are left out, and whether the crystal can be so doped or so heated isn't calculated.", "The remaining notes are on the crystal's structure and ground state.", "r²SCAN+rVV10 puts Cu's and Ag's filled d levels too high, so such a compound's gap is typically 0.6 to 1.1 eV too narrow, and can close."], "values": {"net_doping_per_cm3": [1e+18, 1e+19, 1e+20, 1e+21], "seebeck_coefficient_microvolt_per_K": {"300 K": [489, 302, 175, 98], "600 K": [686, 489, 302, 142], "900 K": [752, 554, 358, 172]}, "seebeck_coefficient_with_scattering_by_density_of_states_microvolt_per_K": {"300 K": [377, 186, 30, -19], "600 K": [533, 336, 148, 13], "900 K": [623, 425, 231, 65]}, "seebeck_coefficient_by_axis_microvolt_per_K": {"best conducting": {"300 K": [473, 284, 145, 75], "600 K": [647, 450, 264, 129], "900 K": [726, 528, 334, 169]}, "second": {"300 K": [502, 315, 190, 118], "600 K": [748, 551, 357, 152], "900 K": [780, 582, 383, 168]}, "third": {"300 K": [553, 371, 260, 110], "600 K": [703, 506, 318, 153], "900 K": [764, 566, 370, 181]}}, "conductivity_over_relaxation_time_1e18_per_ohm_m_s": {"300 K": [0.04, 0.39, 3.0, 18], "600 K": [0.019, 0.19, 1.8, 13], "900 K": [0.013, 0.13, 1.2, 10]}, "conductivity_over_relaxation_time_by_axis_1e18_per_ohm_m_s": {"best conducting": {"300 K": [0.081, 0.77, 5.5, 23], "600 K": [0.03, 0.3, 2.7, 16], "900 K": [0.017, 0.17, 1.6, 12]}, "second": {"300 K": [0.024, 0.23, 1.9, 17], "600 K": [0.015, 0.15, 1.5, 13], "900 K": [0.012, 0.12, 1.2, 10]}, "third": {"300 K": [0.016, 0.16, 1.6, 13], "600 K": [0.013, 0.13, 1.3, 9.9], "900 K": [0.0092, 0.092, 0.9, 7.7]}}, "fermi_level_below_the_valence_band_top_eV": {"300 K": [-0.07, -0.01, 0.07, 0.16], "600 K": [-0.26, -0.14, -0.02, 0.12], "900 K": [-0.48, -0.3, -0.12, 0.08]}, "conductivity_mass_in_electron_masses": {"300 K": [0.7, 0.73, 0.93, 1.6], "600 K": [1.4, 1.5, 1.6, 2.1], "900 K": [2.2, 2.2, 2.3, 2.8]}, "seebeck_mass_in_electron_masses": {"300 K": [0.97, 1.0, 1.7, 3.5], "600 K": [2.2, 2.2, 2.4, 2.8], "900 K": [2.5, 2.5, 2.5, 2.5]}, "highest_power_factor_over_relaxation_time_1e10_W_per_m_K2_s": {"300 K": 18, "600 K": 28, "900 K": 30}, "doping_at_that_power_factor_per_cm3": {"300 K": 7e+20, "600 K": 7e+20, "900 K": 8e+20}, "seebeck_coefficient_at_that_power_factor_microvolt_per_K": {"300 K": 111, "600 K": 166, "900 K": 187}, "gap_of_these_bands_eV": 1.93}, "structure": {"cell": {"a": 8.503, "b": 8.535, "c": 6.848, "beta": 125.71}, "sites": [["Ag", "4a", 0, 0.1505, 0], ["Al", "4a", 0.0387, 0.3913, 0.498], ["Te", "4a", 0.1625, 0.1333, 0.746], ["S", "4a", 0.1348, 0.3997, 0.2505]], "relaxed_in": "r²SCAN+rVV10", "starting_structure": "a calculated one from the Open Quantum Materials Database"}, "ground_state": {"method": "r²SCAN+rVV10", "program": "dft", "energy_above_hull_meV_per_atom": 61, "magnetic_order": "none"}, "notes_on_the_results": {"notes": ["The bands have a gap of 1.93 eV, against a gap of 1.98 eV without spin–orbit coupling.", "Within 0.3 eV of their top, the valence bands have maxima at Γ (one valley), at the zone-boundary point k = (0, 1, 0) (one valley, in one spin–orbit branch, 0.09 eV lower), at the zone-boundary point k = (0, 1, 0) (one valley, in one spin–orbit branch, 0.12 eV lower), at a point near k = (0.64, 0.56, −0.28) (4 valleys, in one spin–orbit branch, 0.13 eV lower) and further off at other points. Here k is in the reciprocal axes of the conventional cell. Valleys with a barrier of under 15 meV between them count as one. Where the coupling parts the spins, a valley that is named for a point may lie beside it."]}, "run_times": {"this_property": ["r²SCAN single point, 2 runs (8 atoms): 5 s (48 k-points) and 12 s (200 k-points) on 4 vCPUs (AMD EPYC).", "r²SCAN single point with band energies, 2 runs (8 atoms, 48 k-points): 5 s (bands at 5 k-points) and 13 s (bands at 116 k-points) on 4 vCPUs (AMD EPYC).", "r²SCAN+SOC single point with band energies, 4 runs (8 atoms, 48 k-points): from 12 s (bands at 14 k-points) to 42 s (bands at 186 k-points) on 16 vCPUs (AMD EPYC), summing to 1.7 min.", "BoltzTraP2, band interpolation and Boltzmann transport (8 atoms, 12 bands, 356 irreducible k-points): 28 s on 4 vCPUs (AMD EPYC).", "BoltzTraP2, band interpolation and search for valleys (8 atoms, 12 bands, 356 irreducible k-points): 20 s on 4 vCPUs (AMD EPYC).", "Together these used 33 vCPU-minutes."]}}